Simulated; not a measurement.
{"formula": "Ag2CdGeTe3Se", "space_group": "Cm", "property": "phonon spectrum", "method": {"name": "harmonic phonons by finite displacements in r²SCAN+rVV10", "program": "The DFT code for the forces and phonopy 4.13 for the dynamical matrices, with our own scripts for the force constants, their interpolation and the sums", "known_error": "In our tests of r²SCAN on insulators without moments, the highest optical frequency at Γ, without any longitudinal shift, was typically 1.3% from the measured one (91 crystals) and the entropy at 298 K 1.2% (62), with nine in ten within about 6 and 4%, but one soft polar mode was 30% too low. Those tests had phonopy's usual interpolation, and not this one, which hasn't been tested against measurement. It's least sure for the softest sound waves, which it can make too stiff or too soft, and so for the displacements, above all in layers, chains or molecules."}, "notes": ["The force constants are from frozen waves at 6 distinct wavevectors, on a superlattice that is at least 12 Å across. The softest waves were calculated again with more k-points.", "The band gap in r²SCAN+rVV10 is too small for Born charges, so the LO–TO splitting is left out near Γ, and the top of each band of modes may be too low. So may the highest frequency, and any gap between the bands may be too wide or not be real.", "The sums over the modes are given whether or not the crystal survives to each temperature, and leave out anharmonicity and thermal expansion.", "An instability between the calculated wavevectors could be missed, as could a weak one to a uniform strain.", "The Debye temperature is that of a Debye spectrum with the same mean frequency, and can lie far from the usual one, which rests on the sound waves.", "Wavevectors q are in the reciprocal axes of the conventional cell. After ≡ comes the shortest equivalent one.", "The values leave out spin–orbit coupling.", "The remaining notes are on the crystal's structure and ground state.", "The ground state's two gaps alone don't show whether spin–orbit coupling has inverted the bands.", "r²SCAN+rVV10 puts Cu's and Ag's filled d levels too high, so such a compound's gap is typically 0.6 to 1.1 eV too narrow, and can close.", "With spin–orbit coupling a gap in r²SCAN+rVV10 is usually too narrow, unless the bands are inverted, so it needn't be nearer the real one than the gap without."], "caution": "Some of these results are doubtful; see the notes after them.", "values": {"has_imaginary_modes": false, "highest_frequency_cm-1": 252, "optical_frequencies_at_gamma_cm-1": [23, 25, 34, 55, 56, 57, 106, 112, 115, 128, 128, 138, 141, 144, 145, 152, 165, 173, 214, 214, 245], "frequencies_at_zone_boundary_cm-1": {"q = (0, 0, 1/2)": [13, 23, 24, 31, 34, 47, 47, 50, 78, 82, 116, 116, 129, 137, 138, 141, 142, 144, 155, 165, 169, 219, 220, 252], "q = (1, 0, 0) ≡ (0, 1, 0)": [18, 26, 30, 31, 32, 40, 49, 50, 94, 96, 105, 106, 129, 130, 137, 143, 144, 147, 157, 164, 170, 217, 219, 250], "q = (1, 0, 1/2)": [20, 26, 28, 30, 33, 38, 46, 49, 94, 97, 105, 108, 128, 132, 138, 141, 141, 149, 154, 168, 170, 216, 222, 249], "q = (1/2, 1/2, 1/2)": [20, 29, 31, 32, 44, 51, 56, 59, 84, 88, 104, 110, 123, 132, 134, 138, 148, 149, 154, 167, 171, 214, 220, 247], "q = (1/2, 1/2, 0)": [24, 26, 31, 34, 42, 52, 56, 59, 83, 87, 102, 107, 127, 133, 138, 139, 144, 150, 154, 167, 170, 215, 223, 244]}, "dispersion_cm-1": {"(ζ, 0, 0)": {"ζ = 0": [0, 0, 0, 23, 25, 34, 55, 56, 57, 107, 112, 115, 128, 128, 138, 141, 144, 145, 152, 165, 173, 214, 214, 245], "ζ = 1/4*": [15, 17, 25, 31, 31, 39, 52, 53, 60, 104, 111, 112, 129, 131, 140, 141, 144, 144, 152, 166, 171, 216, 216, 245], "ζ = 1/2*": [20, 25, 26, 31, 37, 49, 50, 58, 74, 98, 104, 108, 131, 135, 140, 141, 142, 143, 153, 168, 170, 219, 219, 245], "ζ = 3/4*": [18, 27, 29, 31, 39, 45, 49, 49, 92, 99, 100, 104, 131, 133, 138, 143, 143, 145, 156, 166, 169, 218, 219, 248], "ζ = 1": [18, 26, 30, 31, 32, 40, 49, 50, 94, 96, 105, 106, 129, 130, 137, 143, 144, 147, 157, 164, 170, 217, 219, 250]}, "(0, ζ, 0)": {"ζ = 0": [0, 0, 0, 23, 25, 34, 55, 56, 57, 107, 112, 115, 128, 128, 138, 141, 144, 145, 152, 165, 173, 214, 214, 245], "ζ = 1/4*": [13, 14, 24, 28, 33, 35, 52, 55, 60, 106, 108, 115, 127, 131, 137, 139, 144, 148, 152, 165, 172, 214, 216, 245], "ζ = 1/2*": [20, 27, 29, 32, 34, 45, 51, 59, 66, 100, 107, 113, 125, 134, 136, 137, 145, 151, 154, 164, 171, 215, 218, 246], "ζ = 3/4*": [21, 29, 31, 32, 37, 40, 48, 53, 84, 98, 106, 110, 126, 132, 136, 140, 145, 149, 156, 164, 170, 217, 218, 248], "ζ = 1": [18, 26, 30, 31, 32, 40, 49, 50, 94, 96, 105, 106, 129, 130, 137, 143, 144, 147, 157, 164, 170, 217, 219, 250]}, "(0, 0, ζ)": {"ζ = 0": [0, 0, 0, 23, 25, 34, 55, 56, 57, 107, 112, 115, 128, 128, 138, 141, 144, 145, 152, 165, 173, 214, 214, 245], "ζ = 1/8*": [9, 10, 19, 24, 28, 32, 54, 55, 56, 105, 113, 116, 128, 130, 138, 140, 144, 144, 153, 165, 172, 215, 215, 246], "ζ = 1/4*": [16, 18, 24, 27, 30, 41, 51, 53, 55, 101, 114, 117, 127, 133, 137, 140, 144, 144, 154, 165, 171, 216, 217, 248], "ζ = 3/8*": [16, 22, 22, 30, 32, 47, 49, 50, 65, 93, 116, 117, 128, 137, 137, 140, 143, 144, 154, 165, 170, 218, 219, 251], "ζ = 1/2": [13, 23, 24, 31, 34, 47, 47, 50, 78, 82, 116, 116, 129, 137, 138, 141, 142, 144, 155, 165, 169, 219, 220, 252]}}, "density_of_states": {"bin_width_cm-1": 20, "percent_of_modes": [2, 18, 13, 2, 6, 9, 14, 15, 8, 0, 6, 2, 4]}, "mean_frequency_cm-1": 112, "mean_frequency_by_element_cm-1": {"Ag": 80, "Cd": 88, "Ge": 178, "Te": 108, "Se": 145}, "debye_temperature_of_the_mean_frequency_K": 215, "widest_gap_cm-1": 41, "branch_groups": [{"branches": 19, "range_cm-1": [0, 157], "kinetic_energy_percent": {"Te": 44, "Ag": 29, "Cd": 15}}, {"branches": 2, "range_cm-1": [164, 173], "kinetic_energy_percent": {"Se": 66, "Ag": 20}}, {"branches": 2, "range_cm-1": [214, 223], "kinetic_energy_percent": {"Ge": 71, "Te": 26}}, {"branches": 1, "range_cm-1": [244, 252], "kinetic_energy_percent": {"Ge": 61, "Se": 34}}], "zero_point_energy_meV_per_atom": 20.8, "vibrational_free_energy_meV_per_atom": {"50 K": 19, "100 K": 10, "200 K": -21, "298 K": -64, "600 K": -239, "1000 K": -531}, "vibrational_entropy_J_per_K_mol_atoms": {"50 K": 10.6, "100 K": 21.9, "200 K": 36.9, "298 K": 46.4, "600 K": 63.6, "1000 K": 76.2}, "isochoric_heat_capacity_J_per_K_mol_atoms": {"50 K": 12.5, "100 K": 19.5, "200 K": 23.3, "298 K": 24.2, "600 K": 24.7, "1000 K": 24.9}, "isochoric_specific_heat_at_298_K_J_per_g_K": 0.224, "mean_on_site_force_constant_N_per_m": {"Ag": 56, "Cd": 67, "Ge": 160, "Te": 110, "Se": 115}, "rms_displacement_along_one_axis_at_298_K_Å": {"Ag": 0.207, "Cd": 0.165, "Ge": 0.119, "Te": 0.149, "Se": 0.14}, "rms_displacement_along_one_axis_at_0_K_Å": {"Ag": 0.057, "Cd": 0.051, "Ge": 0.044, "Te": 0.044, "Se": 0.047}, "rms_displacement_by_axis_at_298_K_Å": {"Ag": {"a": 0.204, "b": 0.206, "c": 0.213}, "Cd": {"a": 0.159, "b": 0.156, "c": 0.175}, "Ge": {"a": 0.119, "b": 0.119, "c": 0.118}, "Te": {"a": 0.159, "b": 0.147, "c": 0.149}, "Se": {"a": 0.122, "b": 0.159, "c": 0.123}}}, "structure": {"cell": {"a": 8.714, "b": 8.848, "c": 7.561, "beta": 124.39}, "sites": [["Ag", "4b", 0, 0.2339, 0], ["Cd", "2a", 0.5094, 0, 0.4776], ["Ge", "2a", 0.0196, 0, 0.4802], ["Te", "2a", 0.6554, 0, 0.2217], ["Te", "4b", 0.1229, 0.234, 0.7317], ["Se", "2a", 0.1312, 0, 0.2537]], "relaxed_in": "r²SCAN+rVV10", "starting_structure": "a calculated one from the Open Quantum Materials Database"}, "ground_state": {"method": "r²SCAN+rVV10", "program": "dft", "energy_above_hull_meV_per_atom": 27, "magnetic_order": "none"}, "notes_on_the_results": {"notes": ["For the interpolation, each force constant is shared among its pair's periodic images, with weights that fall as the seventh power of their distance, and the shares are then adjusted to meet Born and Huang's conditions of rotational invariance and zero stress. That leaves the modes at the superlattice's own wavevectors as they were calculated.", "With so small a gap the electrons are smeared by 0.15 eV, as a metal's are, which can put some of them across it.", "The zone's boundary is listed only where a wave doubles the cell. The softest mode there has 65% of its kinetic energy on Ag and 33% on Te. Ag moves furthest.", "The dispersion's lines are in the reciprocal axes of the conventional cell, and run from Γ up to the wave that doubles the primitive cell. A point with * is interpolated, which is least sure for the lowest branches, and can make a real mode imaginary, or an imaginary one real. Without the LO–TO splitting, its longitudinal modes may be too low at ζ = 0, and any interpolated point is less sure."]}, "run_times": {"this_property": ["r²SCAN+rVV10 single point, 164 runs: from 24 s (8 atoms, 480 k-points) to 4.8 min (16 atoms, 480 k-points) on 16 vCPUs (AMD EPYC), summing to 4.6 h.", "phonopy, phonon spectrum and thermal properties from given force constants (8 atoms): 2 s on 4 vCPUs (AMD EPYC).", "phonopy, phonon spectrum and thermal properties from given force constants (8 atoms): 1 s on 1 vCPU (Intel Xeon).", "phonopy, phonon density of states from given force constants (8 atoms): 1 s on 1 vCPU (Intel Xeon).", "phonopy, phonon dispersion from given force constants (8 atoms): 1 s on 1 vCPU (Intel Xeon).", "Together these used 74 vCPU-hours."]}}